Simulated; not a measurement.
{"formula": "RaMg2RuH8", "space_group": "P4_2/mmc", "property": "relaxed structure and formation energy", "method": {"name": "r²SCAN", "program": "dft", "known_error": "On compounds other than oxides and halides in our tests, it missed measured formation enthalpies by 0.06 eV per atom and volumes by 1.6% on average."}, "notes": ["A learned potential took the relaxation's first steps, and DFT finished it. No distortion of lower symmetry was looked for, except any that an order of spins or orbitals brings, so the crystal may be unstable against one.", "The values with spin–orbit coupling rest on a further run, with no atom moved. All the others leave it out.", "The hull is built from a list of measured and predicted phases of these elements, in the same method. Most of those were relaxed by a learned potential and then loosely by DFT, which in a few left the potential's cell as it was.", "In our tests the cohesive energies of 22 transition metals missed by 0.4 eV per atom on average, and a compound carries its elements' errors in proportion.", "The formation energy leaves out zero-point energy, which matters with so much hydrogen.", "A label such as H1 counts that element's sites, in the structure's order.", "The formation energy is relative to bcc Ra, hcp Mg, hcp Ru and H₂ molecules.", "Our list of phases has no other structure of this formula, so none was compared.", "Nearly all the compounds of Ra from which the hull is built are copies of like elements' compounds, so a missing competing phase is likelier than usual.", "Radium has no stable isotope, so this crystal is radioactive.", "The gap in r²SCAN is typically 20 to 30% too narrow, by our tests."], "structure": {"cell": {"a": 5.02, "c": 10.868}, "sites": [["Ra", "2c", 0, 0.5, 0], ["Mg", "4i", 0, 0.5, 0.3589], ["Ru", "2e", 0, 0, 0.25], ["H", "4g", 0, 0, 0.0958], ["H", "4k", 0.2442, 0.5, 0.5], ["H", "8n", 0.24, 0.24, 0.25]], "relaxed_in": "r²SCAN", "before_relaxation": {"source": "a guess, made by putting other elements into another crystal's structure, with its cell estimated from like compounds, by learned potentials and a fit to DFT's volumes", "space_group": "P4_2/mmc", "cell": {"a": 5.025, "c": 10.98}, "sites": [["Ra", "2c", 0, 0.5, 0], ["Mg", "4i", 0, 0.5, 0.357], ["Ru", "2e", 0, 0, 0.25], ["H", "4g", 0, 0, 0.0972], ["H", "4k", 0.2405, 0.5, 0.5], ["H", "8n", 0.2391, 0.2391, 0.25]]}}, "values": {"formation_energy_eV_per_atom": -0.487, "energy_above_hull_meV_per_atom": 0, "cohesive_energy_eV_per_atom": 2.98, "band_gap_eV": 2.28, "gap_is_direct": false, "least_direct_gap_eV": 2.39, "density_g_per_cm3": 4.65, "volume_Å3_per_atom": 11.41, "magnetic_order": "none", "formation_energy_with_spin_orbit_eV_per_atom": -0.487, "band_gap_with_spin_orbit_eV": 2.26, "least_direct_gap_with_spin_orbit_eV": 2.32, "dimensions_of_bonding": 3, "is_polar": false, "nearest_neighbours_Å": {"Ru–H": 1.68, "Mg–H": 1.96, "Ra–H": 2.72}, "neighbours": {"Ra": "16 H (4 at 2.72, 4 at 2.82 and 8 at 3.25 Å)", "Mg": "8 H (2 at 1.96, 4 at 2.13 and 2 at 2.56 Å)", "Ru": "6 H (2 at 1.68 and 4 at 1.70 Å) [RuH₆ octahedron]", "H1": "1 Ru at 1.68 Å, 2 Mg at 2.56 Å and 2 Ra at 2.72 Å", "H2": "2 Mg at 1.96 Å (103° apart) and 2 Ra at 2.82 Å", "H3": "1 Ru at 1.70 Å, 2 Mg at 2.13 Å and 2 Ra at 3.25 Å"}, "shortest_distances_of_other_pairs_Å": {"Mg–Ru": 2.78, "Mg–Mg": 3.07, "Ra–Ru": 3.7, "Ra–Mg": 3.87}, "lowest_mixture_of_other_formulas": [{"formula": "Mg2RuH6", "space_group": "Fm-3m", "share_of_atoms": 0.548, "formation_energy_eV_per_atom": -0.403, "structure_is_from": "the Materials Project"}, {"formula": "Ra6Mg7H26", "space_group": "Immm", "share_of_atoms": 0.25, "formation_energy_eV_per_atom": -0.449, "structure_is_by_analogy": true}, {"formula": "Ra2RuH6", "space_group": "Fm-3m", "share_of_atoms": 0.202, "formation_energy_eV_per_atom": -0.593, "structure_is_by_analogy": true}], "energy_above_that_mixture_meV_per_atom": -34}, "notes_on_the_results": {"notes": ["Through its 16 H, Ra shares faces with 10 Mg and 4 Ru, edges with 4 Ra, and corners with 8 Ra. Through its 8 H, Mg shares faces with 5 Ra and 2 Ru, an edge with 1 Mg, and corners with 6 Mg. Through its 6 H, Ru shares faces with 4 Ra and 4 Mg.", "The relaxed crystal is itself among the listed phases, one built by analogy with a form of BaMg₂RuH₈.", "No moments survive from a start with parallel spins.", "The band gap is indirect, from A to M. At their nearest, the two edges' k-points lie 0.29 Å⁻¹ apart. The least direct gap lies at a point near k = (0.5, 0.5, 0.22). Here k is in the reciprocal axes of the conventional cell."]}, "run_times": {"relaxation_and_ground_state": ["The learned potential PET-MAD, first guess at the structure, which DFT may not use (24 atoms): 12 s on 4 vCPUs (Intel Xeon).", "r²SCAN single point, 3 runs (24 atoms): from 15 s (32 k-points) to 50 s (144 k-points) on 4 vCPUs (Intel Xeon), summing to 97 s.", "r²SCAN relaxation (24 atoms, 75 k-points, 6 steps): 18 s on 16 vCPUs (Intel Xeon).", "r²SCAN single point with band energies, 2 runs (24 atoms, 75 k-points): 4 s (bands at 33 k-points) and 12 s (bands at 43 k-points) on 16 vCPUs.", "r²SCAN single point with band energies (24 atoms, 75 k-points, bands at 7 k-points): 28 s on 4 vCPUs (Intel Xeon).", "r²SCAN+SOC single point with band energies (24 atoms, 32 k-points, bands at 10 k-points): 21 s on 16 vCPUs (AMD EPYC).", "Together these used 24 vCPU-minutes."]}}